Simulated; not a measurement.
{"formula": "Sr2AuSb2", "space_group": "C2/m", "property": "Mössbauer parameters", "of": {"nucleus": "121Sb"}, "method": {"name": "r²SCAN+rVV10", "program": "dft", "known_error": "In our tests its isomer shifts missed 16 measured ones by 0.5 mm/s on average, and its quadrupole couplings missed 83 measured ones of various elements, three of them Sb's, by 10% in the median."}, "notes": ["The parameters are for atoms at rest. Velocities are for the γ ray of 37.13 keV. The coupling is eQVzz, for the ground level's tabulated quadrupole moment Q of −543 mb (Stone, IAEA, INDC(NDS)-0833, 2021). A site's number counts its element's sites in the structure's order.", "The isomer shift is against InSb, from the density at the nucleus by a straight line that is fitted to the measured shifts of 16 sites. In our tests that line put InSb itself at +0.47 mm/s, and not at zero. How well it ranks similar crystals hasn't been tested.", "Spin–orbit coupling is left out, which can move the gradients at and beside Au and Sb. In our tests it moved some heavy elements' by next to nothing, and Bi's in Bi₂Se₃ by over half.", "Where the asymmetry is near 1, the signs and Vzz's axis say little."], "structure": {"cell": {"a": 12.096, "b": 4.643, "c": 11.86, "beta": 112.86}, "sites": [["Sr", "4i", 0.0754, 0, 0.3978], ["Sr", "4i", 0.3096, 0, 0.8471], ["Au", "4i", 0.4238, 0, 0.1874], ["Sb", "4i", 0.0651, 0, 0.9227], ["Sb", "4i", 0.3349, 0, 0.366]], "relaxed_in": "r²SCAN+rVV10", "starting_structure": "a calculated one from the Alexandria database"}, "values": {"sites": {"Sb1": {"isomer_shift_mm_per_s": 0.65, "quadrupole_coupling_mm_per_s": -13.04, "Vzz_1e21_V_per_m2": 29.7, "asymmetry": 0.84, "Vzz_axis": "towards a neighbouring Sb"}, "Sb2": {"isomer_shift_mm_per_s": 1.09, "quadrupole_coupling_mm_per_s": -9.9, "Vzz_1e21_V_per_m2": 22.6, "asymmetry": 0.04, "Vzz_axis": "towards a neighbouring Au"}}, "mean_isomer_shift_mm_per_s": 0.87}, "ground_state": {"method": "r²SCAN+rVV10", "program": "dft", "energy_above_hull_meV_per_atom": 79, "magnetic_order": "none"}, "notes_on_the_results": {"notes": ["By Löwdin's projections, Sb1's valence shell holds 1.55 s and 3.71 p electrons, of which the p orbital along the axis of Vzz holds 0.99 electrons, and the two across it 1.36 each on average; Sb2's valence shell holds 1.51 s and 3.96 p electrons, of which the p orbital along the axis of Vzz holds 1.20 electrons, and the two across it 1.38 each on average. These counts move charge from anions to cations, so they compare only between sites with like neighbours, and to about 0.03 electron. In our tests such counts followed large changes of a gradient, but not always those of about 10%. In a few test crystals an s electron was worth about −19 mm/s of shift, and a p electron +1."]}, "run_times": {"this_property": ["r²SCAN+rVV10 single point with electric field gradients, 2 runs (10 atoms): 20 s (675 k-points) and 27 s (1,512 k-points) on 16 vCPUs (AMD EPYC).", "r²SCAN+rVV10 single point (10 atoms, 288 k-points): 19 s on 16 vCPUs (AMD EPYC).", "Together these used 18 vCPU-minutes."]}}